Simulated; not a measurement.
{"formula": "LaZrSb3", "space_group": "Pbcm", "property": "Mössbauer parameters", "of": {"nucleus": "121Sb"}, "method": {"name": "r²SCAN+rVV10", "program": "dft", "known_error": "In our tests its isomer shifts missed 16 measured ones by 0.5 mm/s on average, and its quadrupole couplings missed 83 measured ones of various elements, three of them Sb's, by 10% in the median."}, "notes": ["The parameters are for atoms at rest. Velocities are for the γ ray of 37.13 keV. The coupling is eQVzz, for the ground level's tabulated quadrupole moment Q of −543 mb (Stone, IAEA, INDC(NDS)-0833, 2021). A site's number counts its element's sites in the structure's order.", "The isomer shift is against InSb, from the density at the nucleus by a straight line that is fitted to the measured shifts of 16 sites. In our tests that line put InSb itself at +0.47 mm/s, and not at zero. How well it ranks similar crystals hasn't been tested.", "Spin–orbit coupling is left out, which can move the gradients at and beside Sb. In our tests it moved some heavy elements' by next to nothing, and Bi's in Bi₂Se₃ by over half."], "values": {"sites": {"Sb1": {"isomer_shift_mm_per_s": -1.08, "quadrupole_coupling_mm_per_s": 17.88, "Vzz_1e21_V_per_m2": -40.8, "asymmetry": 0.04, "Vzz_axis": "along a"}, "Sb2": {"isomer_shift_mm_per_s": 0.55, "quadrupole_coupling_mm_per_s": -9.26, "Vzz_1e21_V_per_m2": 21.1, "asymmetry": 0.24, "Vzz_axis": "towards a neighbouring Sb"}, "Sb3": {"isomer_shift_mm_per_s": 0.19, "quadrupole_coupling_mm_per_s": -7.04, "Vzz_1e21_V_per_m2": 16.1, "asymmetry": 0.44, "Vzz_axis": "towards a neighbouring Sb"}}, "mean_isomer_shift_mm_per_s": -0.11}, "structure": {"cell": {"a": 13.775, "b": 6.364, "c": 6.437}, "sites": [["La", "4d", 0.1817, 0.0107, 0.25], ["Zr", "4c", 0.5866, 0.25, 0], ["Sb", "4c", 0.9975, 0.25, 0], ["Sb", "4d", 0.2689, 0.5089, 0.25], ["Sb", "4d", 0.4196, 0.1241, 0.25]], "relaxed_in": "r²SCAN+rVV10", "starting_structure": "a calculated one from the Alexandria database"}, "ground_state": {"method": "r²SCAN+rVV10", "program": "dft", "energy_above_hull_meV_per_atom": 76, "magnetic_order": "none"}, "notes_on_the_results": {"notes": ["By Löwdin's projections, Sb1's valence shell holds 1.67 s and 3.39 p electrons, of which the p orbital along the axis of Vzz holds 1.39 electrons, and the two across it 1.00 each on average; Sb2's valence shell holds 1.60 s and 3.71 p electrons, of which the p orbital along the axis of Vzz holds 1.11 electrons, and the two across it 1.30 each on average; Sb3's valence shell holds 1.59 s and 3.53 p electrons, of which the p orbital along the axis of Vzz holds 1.08 electrons, and the two across it 1.23 each on average. These counts move charge from anions to cations, so they compare only between sites with like neighbours, and to about 0.03 electron. In our tests such counts followed large changes of a gradient, but not always those of about 10%. In a few test crystals an s electron was worth about −19 mm/s of shift, and a p electron +1."]}, "run_times": {"this_property": ["r²SCAN+rVV10 single point with electric field gradients, 2 runs (20 atoms): 33 s (168 k-points) and 62 s (360 k-points) on 16 vCPUs (Intel Xeon).", "r²SCAN+rVV10 single point (20 atoms, 168 k-points): 19 s on 16 vCPUs (AMD EPYC).", "Together these used 30 vCPU-minutes."]}}